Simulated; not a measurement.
{"formula": "Hf2Pd4ZnAl", "space_group": "P-3m1", "property": "orbital make-up of the electronic states", "method": {"name": "r²SCAN, with Löwdin's projections of the states", "program": "our DFT code", "known_error": "In our tests on 61 crystals, our DFT code and VASP agreed within 0.05 eV on a centre and 1 point on a share nine times in ten, but another choice of orbitals often changes a share by 10 to 60% of itself, and typically moves a centre by 0.1 eV, or by 0.3 for an early metal's d and 0.7 for a metal's p."}, "notes": ["Our DFT code projects the states on free atoms' orbitals, made orthogonal by Löwdin's method, and our own script averages over energy, so counts and shares are approximate.", "A shell's centre is the mean energy of the middle 80% of its filled states, over all its element's atoms, and its marks are the means around their 10% and 90% points. Its count includes its share of the bonds, so a formally empty shell has one too.", "In our tests against measurement (in arXiv:1505.05245 and arXiv:2007.11150), r²SCAN put the d states of Zn and Cd 1.6 to 3.2 eV too high.", "Energies are from the Fermi level, and states are counted down to −12 eV, or −17 for Hf 5d, Zn 3d and Al 3p. A shell may have gaps between its marks, so its centre is a mean and needn't be a level. Weight in a distant band can pull a mark far out, and the centre too.", "Densities of states are of both spins, and are converged to about 5%, except beside narrow peaks and in dips. Those at the Fermi level are averaged over about 0.1 eV, so beside a steep edge they take in its tail.", "The rest of the states lies in shells that aren't named, such as most elements' outer s, or in no orbital, as between the atoms. Most metals' empty p shells aren't projected on, so their neighbours' counts and shares take in part of that weight.", "These states are calculated without spin–orbit coupling, which would split Hf 5d."], "structure": {"cell": {"a": 4.261, "c": 8.531}, "sites": [["Hf", "2d", "1/3", "2/3", 0.2481], ["Pd", "2d", "1/3", "2/3", 0.5863], ["Pd", "2d", "1/3", "2/3", 0.9116], ["Zn", "1a", 0, 0, 0], ["Al", "1b", 0, 0, 0.5]], "relaxed_in": "r²SCAN", "starting_structure": "a calculated one from the Open Quantum Materials Database"}, "values": {"filled_shells": {"Hf 5d": {"electrons_per_atom": 2.8, "centre_eV": -2.69, "lower_mark_eV": -5.7, "upper_mark_eV": -0.4}, "Pd 4d": {"electrons_per_atom": 9.3, "centre_eV": -3.87, "lower_mark_eV": -5.4, "upper_mark_eV": -2.3}, "Zn 3d": {"electrons_per_atom": 10.0, "centre_eV": -7.41, "lower_mark_eV": -7.5, "upper_mark_eV": -6.6}, "Al 3p": {"electrons_per_atom": 2.4, "centre_eV": -3.19, "lower_mark_eV": -6.0, "upper_mark_eV": -0.4}}, "states_at_the_fermi_level_per_eV_per_atom": 0.58, "mean_states_per_eV_per_atom_in_ranges_from_the_fermi_level": {"−1.5 to 0 eV": 0.44, "−0.3 to 0 eV": 0.49, "0 to 0.3 eV": 0.6, "0 to 1.5 eV": 0.49}, "shares_at_the_fermi_level_percent": {"Hf 5d": 42, "Al 3p": 16, "Pd 4d": 13, "the rest": 29}, "states_at_the_fermi_level_per_eV_per_atom_of_its_element": {"Hf 5d": 0.97, "Pd 4d": 0.15, "Zn 3d": 0.011, "Al 3p": 0.75}}, "ground_state": {"method": "r²SCAN", "program": "our DFT code", "energy_above_hull_meV_per_atom": 33, "magnetic_order": "none"}, "notes_on_the_results": {"notes": ["Within 1.5 eV of the Fermi level the density of states, per eV and atom and averaged over about 0.1 eV, is highest (0.65) at +0.10 eV. Within 1.5 eV of the Fermi level it is lowest (0.25) at +0.45 eV."]}, "run_times": {"this_property": ["Our DFT code, r²SCAN single point with density of states (8 atoms, 400 k-points, 2,592-point k-mesh for the density of states): 19 s on 16 vCPUs (AMD EPYC)."]}}